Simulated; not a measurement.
{"material": "amorphous SiO₂/largely crystalline HfO₂ with an oxide layer of 75% Li and 25% Ga", "family": "dipole layers between amorphous silica and largely crystalline hafnia", "design": {"dopant": "Li", "codopant": "Ga", "share": 25}, "added_cations_1e14_per_cm2": {"Ga": 1.81, "Li": 5.44}, "method": "Learned potentials made this structure. NEP89 quenched the two films, and PET-MAD relaxed them, and then, with every mass set to 25 u, melted the middle of the stack at 5000 K, held it at 3200 K for 4.5 ps, cooled it to 1400 K in 9 ps and then to 100 K, and relaxed it. r²SCAN at 500 eV (PAW, Γ point, dipole correction) then relaxed it for up to 12 steps, towards 0.12 eV/Å. Atoms tagged 0 stayed where the potentials put them, and those tagged 2 moved as one body. The undoped stacks' and crystalline oxides' values were calculated beforehand in the DFT code, with the same PAW files. A threshold shift is the vacuum step of a blank, which is the same stack with a layer of HfO₂, less this stack's.", "check_against_measurements": "This method missed its check: for six elements, differences between mean shifts were 0.32 V off, where 0.25 was allowed and predicting no change gives 0.44. That supports a large change's direction, and not its size. The other quantities are unchecked. No measured shift was compared for Ga. No measured shift was compared for Li.", "limits": "There is no silicon channel, gate metal or fixed charge, and the layer was put at the interface by hand. The potentials have no explicit long-range electrostatics. PET-MAD's energies favour large dipoles more than r²SCAN's do, so it probably exaggerates differences between layers. The slab's free faces can set its gap. The melt's height is fixed by an assumed volume for each oxide, which the added thickness mostly repeats.", "note": "This is one small glass. Its step scatters from glass to glass by 0.6 to 1.2 V, depending on the layer, so only the mean of many is a prediction. A state's shares are as the DFT code divides it among the atoms, and another division would give other shares.", "zero_of_the_shifts": "The blank only adds HfO₂ to HfO₂, which should shift nothing, yet its vacuum step lies 0.26 ± 0.05 V from that of the stack with no layer, for an unknown cause. So the zero of these shifts is unsure by about that much, and those from the blank were mostly more negative than the measured ones.", "threshold_shift_of_all_cells_V": {"mean": -0.715, "standard_error": 0.075, "cells": 126, "mean_from_the_stack_with_no_layer": -0.449}, "r2SCAN": {"vacuum_step_hafnia_less_silica_eV": -1.993, "slab_gap_eV": 3.479, "highest_filled_state_shares": {"O": 0.93, "Si": 0.05, "Hf": 0.0, "Ga": 0.0, "Li": 0.02}, "lowest_empty_state_shares": {"O": 0.4, "Si": 0.0, "Hf": 0.6, "Ga": 0.0, "Li": 0.0}, "threshold_shift_V": 0.443, "largest_force_left_eV_per_angstrom": 0.051, "dopants": {"Ga": {"effective_coordination_number": 3.89, "oxygen_bond_angstrom": 1.831, "share_of_its_oxygens_on_Si": 0.75, "share_of_its_oxygens_on_Hf": 0.62}, "Li": {"effective_coordination_number": 2.7, "oxygen_bond_angstrom": 1.921, "share_of_its_oxygens_on_Si": 0.62, "share_of_its_oxygens_on_Hf": 0.38}}, "Si_O_Si_bridges": 40, "oxygens_on_one_Si": 16, "O_O_bonds": 0}, "structure_from_the_learned_potentials": {"cell_angstrom": [10.5, 10.5, 28.0], "elements": "O O Si O O O O O O O Si O O O Si Si O O Si Si O O Si Si O O Si O Si Si O Si Si Si Si Si O Si Si O Si O Si O O O O O Si O O O O O O Si O O O O O O O Si O O Si O O O O O Hf O O Hf O O O O O Hf Hf Hf O Hf O O O O Hf O O O Hf O O Hf Hf O O O O O O O Hf O O O Hf Hf Hf O O O O O O O O Hf O O O Hf Hf Hf O Hf O Hf O O Hf O O O O Hf Hf Hf O O O Ga Li Ga O O O O Li Li Li Li Li O", "tags": "01011101001011010000100101111100011100000000010100001111011111011111100021121221221111222221221111221121121221112112212122112112122221121122122111111111111111", "positions_angstrom": [[8.918, 8.432, 8.503], [2.039, 1.228, 15.11], [9.775, 1.052, 7.269], [7.862, 10.021, 10.244], [10.031, 8.545, 10.9], [5.838, 0.47, 11.431], [4.837, 8.443, 8.101], [1.174, 5.163, 13.78], [6.283, 1.078, 8.717], [0.777, 1.049, 6.682], [6.49, 9.071, 15.345], [5.702, 6.305, 5.672], [0.679, 0.513, 11.295], [6.53, 6.141, 12.79], [7.134, 6.383, 6.545], [3.462, 0.641, 14.585], [3.78, 4.45, 5.418], [2.109, 9.531, 5.557], [1.842, 8.138, 6.398], [5.511, 2.351, 8.071], [9.891, 9.459, 13.387], [2.535, 3.349, 7.371], [4.111, 5.93, 6.068], [8.66, 3.476, 10.552], [6.579, 3.515, 7.848], [1.15, 7.707, 12.922], [0.354, 1.551, 10.161], [4.591, 4.431, 11.827], [10.163, 8.136, 12.479], [8.61, 8.588, 10.06], [4.159, 5.885, 7.692], [8.142, 3.76, 7.57], [2.794, 3.078, 8.94], [8.191, 1.943, 14.469], [3.724, 5.263, 10.817], [2.046, 6.363, 13.148], [8.94, 2.442, 6.97], [2.239, 0.499, 6.255], [9.228, 8.556, 6.912], [8.087, 7.658, 6.143], [5.133, 6.892, 8.535], [8.111, 5.044, 6.545], [3.501, 2.99, 6.107], [4.367, 2.756, 9.14], [4.866, 2.257, 6.597], [10.11, 2.853, 10.842], [2.849, 6.98, 5.749], [8.2, 4.704, 11.515], [3.508, 9.333, 8.43], [3.264, 0.193, 7.536], [6.653, 6.576, 8.087], [2.259, 8.384, 7.967], [7.73, 7.352, 10.669], [4.666, 6.505, 10.061], [2.71, 6.242, 11.671], [5.848, 0.734, 13.028], [0.204, 7.961, 6.455], [2.726, 4.479, 9.797], [7.571, 2.254, 10.64], [5.33, 7.913, 15.528], [4.442, 1.441, 13.476], [10.447, 5.585, 16.958], [8.663, 4.085, 9.081], [6.899, 0.82, 10.223], [3.382, 9.483, 10.005], [5.144, 4.454, 15.778], [7.844, 6.303, 11.961], [1.744, 2.029, 9.48], [6.237, 2.41, 17.987], [9.102, 10.183, 6.66], [2.8, 1.732, 5.324], [9.939, 0.973, 8.889], [10.295, 8.103, 22.249], [4.989, 10.303, 19.034], [8.707, 2.898, 18.297], [6.794, 2.856, 22.251], [7.329, 2.45, 15.756], [1.547, 4.149, 22.623], [3.294, 1.38, 20.862], [5.084, 7.787, 18.295], [10.293, 9.355, 20.665], [3.294, 2.854, 22.249], [5.219, 2.544, 16.31], [10.277, 9.184, 18.419], [3.272, 9.693, 13.88], [8.772, 6.701, 16.69], [8.545, 1.71, 22.676], [3.294, 6.631, 20.864], [6.796, 6.63, 20.863], [8.543, 9.399, 22.623], [8.545, 5.518, 21.151], [8.257, 0.073, 18.983], [10.295, 6.633, 20.86], [1.543, 1.708, 22.674], [10.316, 4.389, 15.011], [6.212, 9.923, 13.977], [6.772, 9.974, 16.726], [10.383, 4.136, 18.465], [3.295, 8.104, 22.251], [5.044, 1.708, 22.675], [8.472, 8.079, 18.324], [2.918, 8.759, 16.622], [10.294, 1.382, 20.863], [4.49, 0.717, 15.844], [9.167, 6.895, 12.734], [5.045, 6.958, 22.675], [5.018, 6.175, 16.883], [6.794, 9.354, 20.667], [10.294, 4.105, 20.669], [3.396, 2.699, 17.235], [6.589, 9.097, 18.628], [8.249, 1.222, 17.33], [6.796, 8.103, 22.25], [1.479, 5.333, 19.101], [8.765, 5.51, 15.087], [5.04, 4.149, 22.624], [8.541, 4.15, 22.625], [0.288, 3.097, 16.544], [6.795, 1.381, 20.864], [1.442, 2.84, 18.778], [8.547, 6.958, 22.676], [5.044, 0.268, 21.15], [10.203, 0.487, 17.352], [1.872, 0.155, 18.705], [3.294, 4.104, 20.666], [1.546, 1.579, 17.166], [7.033, 4.198, 18.594], [1.543, 0.268, 21.148], [5.069, 4.963, 18.854], [5.044, 5.518, 21.151], [5.044, 9.398, 22.624], [8.543, 0.269, 21.15], [6.794, 4.103, 20.668], [7.884, 8.218, 15.257], [3.22, 9.095, 18.517], [1.542, 9.399, 22.622], [8.757, 0.582, 15.23], [8.695, 5.304, 19.068], [3.294, 9.353, 20.666], [10.294, 2.854, 22.251], [3.084, 4.196, 18.566], [1.544, 5.519, 21.151], [1.543, 6.958, 22.676], [7.004, 5.778, 17.243], [1.404, 8.118, 18.742], [9.407, 9.34, 15.114], [1.528, 6.614, 17.614], [3.494, 8.308, 14.999], [7.099, 1.761, 13.286], [9.428, 2.844, 14.019], [10.206, 8.377, 16.437], [3.15, 5.687, 17.212], [4.108, 8.158, 11.044], [1.668, 9.614, 10.676], [6.336, 4.186, 12.14], [0.458, 0.652, 13.08], [4.924, 5.589, 13.477], [3.281, 6.705, 14.167]]}, "structure_after_r2SCAN": {"cell_angstrom": [10.5, 10.5, 28.0], "elements": "O O Si O O O O O O O Si O O O Si Si O O Si Si O O Si Si O O Si O Si Si O Si Si Si Si Si O Si Si O Si O Si O O O O O Si O O O O O O Si O O O O O O O Si O O Si O O O O O Hf O O Hf O O O O O Hf Hf Hf O Hf O O O O Hf O O O Hf O O Hf Hf O O O O O O O Hf O O O Hf Hf Hf O O O O O O O O Hf O O O Hf Hf Hf O Hf O Hf O O Hf O O O O Hf Hf Hf O O O Ga Li Ga O O O O Li Li Li Li Li O", "tags": "01011101001011010000100101111100011100000000010100001111011111011111100021121221221111222221221111221121121221112112212122112112122221121122122111111111111111", "positions_angstrom": [[8.918, 8.432, 8.503], [1.692, 1.578, 14.89], [9.775, 1.052, 7.269], [7.752, 10.017, 10.267], [9.946, 8.633, 10.882], [5.7, 0.664, 11.338], [4.837, 8.443, 8.101], [1.019, 5.423, 13.766], [6.283, 1.078, 8.717], [0.777, 1.049, 6.682], [6.2, 9.488, 15.226], [5.702, 6.305, 5.672], [0.675, 0.545, 11.308], [6.492, 6.165, 12.739], [7.134, 6.383, 6.545], [3.133, 0.998, 14.394], [3.78, 4.45, 5.418], [2.109, 9.531, 5.557], [1.842, 8.138, 6.398], [5.511, 2.351, 8.071], [9.776, 9.579, 13.355], [2.535, 3.349, 7.371], [4.111, 5.93, 6.068], [8.678, 3.503, 10.557], [6.579, 3.515, 7.848], [1.103, 7.902, 12.81], [0.353, 1.564, 10.156], [4.503, 4.491, 11.887], [10.071, 8.261, 12.453], [8.546, 8.618, 10.038], [4.159, 5.885, 7.692], [8.142, 3.76, 7.57], [2.794, 3.078, 8.94], [7.857, 2.333, 14.313], [3.672, 5.292, 10.825], [1.96, 6.539, 13.09], [8.94, 2.442, 6.97], [2.239, 0.499, 6.255], [9.228, 8.556, 6.912], [8.087, 7.658, 6.143], [5.133, 6.892, 8.535], [8.111, 5.044, 6.545], [3.501, 2.99, 6.107], [4.367, 2.756, 9.14], [4.866, 2.257, 6.597], [10.135, 2.886, 10.833], [2.849, 6.98, 5.749], [8.21, 4.756, 11.487], [3.508, 9.333, 8.43], [3.264, 0.193, 7.536], [6.653, 6.576, 8.087], [2.259, 8.384, 7.967], [7.687, 7.368, 10.635], [4.645, 6.496, 10.056], [2.649, 6.317, 11.636], [5.547, 1.079, 12.876], [0.204, 7.961, 6.455], [2.705, 4.48, 9.799], [7.623, 2.253, 10.641], [5.023, 8.362, 15.408], [4.091, 1.718, 13.231], [10.168, 5.972, 16.808], [8.663, 4.085, 9.081], [6.874, 0.868, 10.217], [3.393, 9.482, 10.008], [4.836, 4.873, 15.595], [7.816, 6.342, 11.928], [1.752, 2.021, 9.476], [5.784, 2.93, 17.833], [9.102, 10.183, 6.66], [2.8, 1.732, 5.324], [9.939, 0.973, 8.889], [9.937, 8.568, 22.068], [4.641, 10.749, 18.86], [8.313, 3.343, 18.146], [6.436, 3.32, 22.07], [6.992, 2.782, 15.628], [1.189, 4.613, 22.442], [2.936, 1.845, 20.68], [4.736, 8.234, 18.147], [9.935, 9.819, 20.484], [2.936, 3.319, 22.068], [4.866, 2.967, 16.126], [9.954, 9.603, 18.271], [2.886, 10.032, 13.739], [8.443, 7.059, 16.664], [8.187, 2.174, 22.494], [2.936, 7.096, 20.682], [6.438, 7.095, 20.682], [8.185, 9.863, 22.442], [8.187, 5.982, 20.969], [7.917, 0.541, 18.823], [9.937, 7.097, 20.678], [1.185, 2.172, 22.492], [9.973, 4.806, 14.882], [5.926, 10.312, 13.858], [6.467, 10.423, 16.58], [10.033, 4.544, 18.296], [2.937, 8.569, 22.069], [4.686, 2.173, 22.494], [8.125, 8.533, 18.233], [2.572, 8.998, 16.473], [9.936, 1.846, 20.681], [4.142, 1.118, 15.659], [9.131, 6.969, 12.721], [4.687, 7.423, 22.494], [4.632, 6.629, 16.69], [6.436, 9.818, 20.485], [9.936, 4.57, 20.488], [3.015, 3.147, 16.996], [6.242, 9.54, 18.465], [7.986, 1.643, 17.157], [6.438, 8.568, 22.069], [1.135, 5.754, 18.931], [8.396, 5.887, 15.069], [4.682, 4.613, 22.442], [8.183, 4.615, 22.444], [-0.138, 3.452, 16.377], [6.437, 1.846, 20.682], [1.09, 3.249, 18.587], [8.189, 7.422, 22.494], [4.686, 0.732, 20.969], [9.875, 0.868, 17.157], [1.557, 0.586, 18.458], [2.936, 4.569, 20.484], [1.217, 2.011, 16.958], [6.64, 4.659, 18.416], [1.185, 0.733, 20.967], [4.687, 5.444, 18.704], [4.686, 5.983, 20.97], [4.686, 9.863, 22.442], [8.185, 0.734, 20.969], [6.436, 4.568, 20.486], [7.571, 8.608, 15.169], [2.892, 9.501, 18.342], [1.184, 9.863, 22.44], [8.471, 0.953, 14.987], [8.358, 5.782, 18.83], [2.936, 9.817, 20.485], [9.936, 3.319, 22.07], [2.732, 4.621, 18.381], [1.186, 5.983, 20.97], [1.185, 7.422, 22.494], [6.594, 6.254, 17.106], [1.082, 8.552, 18.641], [9.1, 9.687, 15.005], [1.209, 7.08, 17.398], [3.181, 8.65, 14.83], [6.706, 2.206, 13.17], [9.032, 3.313, 13.89], [9.885, 8.726, 16.357], [2.787, 6.072, 17.019], [4.027, 8.083, 11.004], [1.749, 9.682, 10.793], [6.279, 4.273, 12.128], [0.527, 0.664, 13.102], [4.895, 5.654, 13.532], [3.174, 6.974, 14.103]]}, "run_times": ["melt and quench of 2 cells with the learned potential PET-MAD, 64 runs (158 atoms): 2,067 to 6,569 s each on 4 vCPUs (AMD EPYC, Intel Xeon).", "r²SCAN relaxation, 126 runs (158 atoms): 96 to 869 s each on 16 vCPUs (AMD EPYC, Intel Xeon).", "HSE06 single point, 4 runs (158 atoms): 362 to 880 s each on 16 vCPUs (AMD EPYC, Intel Xeon)."]}